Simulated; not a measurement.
{"formula": "LiCdScF6", "space_group": "P-31c", "property": "orbital make-up of the electronic states", "method": {"name": "r²SCAN, with Löwdin's projections of the states", "program": "our DFT code", "known_error": "In our tests on 61 crystals, our DFT code and VASP agreed within 0.05 eV on a centre and 1 point on a share nine times in ten, but another choice of orbitals often changes a share by 10 to 60% of itself, and typically moves a centre by 0.1 eV, or by 0.3 for an early metal's d and 0.7 for a metal's p."}, "notes": ["Our DFT code projects the states on free atoms' orbitals, made orthogonal by Löwdin's method, and our own script averages over energy, so counts and shares are approximate.", "A shell's centre is the mean energy of the middle 80% of its filled states, over all its element's atoms, and its marks are the means around their 10% and 90% points. Its count includes its share of the bonds, so a formally empty shell has one too.", "What a shell has below the lowest energy that is counted, as in the 2s bands of N, O and F, is left out, so its count can be short.", "In our tests against measurement (in arXiv:1505.05245 and arXiv:2007.11150), r²SCAN put the d states of Zn and Cd 1.6 to 3.2 eV too high.", "Energies are from the valence-band top, and states are counted down to −12 eV, or −17 for Cd 4d. A shell may have gaps between its marks, so its centre is a mean and needn't be a level. Weight in a distant band can pull a mark far out, and the centre too.", "The shares of the highest filled and the lowest empty state are means over any states that are degenerate with them. Those within 0.3 eV can differ, since a flatter band nearby can outweigh that state.", "The d shell of Sc is wide enough to take in part of the neighbours' states, so its weight in the filled states can be too high.", "The remaining notes are on the crystal's structure and ground state.", "The gap of a halide in r²SCAN is typically 25 to 35% too narrow, by our tests."], "caution": "Some of these results are doubtful; see the notes after them.", "structure": {"cell": {"a": 5.216, "c": 9.595}, "sites": [["Li", "2c", "1/3", "2/3", 0.25], ["Cd", "2b", 0, 0, 0], ["Sc", "2d", "2/3", "1/3", 0.25], ["F", "12i", 0.0005, 0.3502, 0.6362]], "relaxed_in": "r²SCAN", "starting_structure": "a calculated one from the Alexandria database"}, "values": {"filled_shells": {"Cd 4d": {"electrons_per_atom": 10.0, "centre_eV": -4.28, "lower_mark_eV": -4.9, "upper_mark_eV": -1.7}, "Sc 3d": {"electrons_per_atom": 1.0, "centre_eV": -2.1, "lower_mark_eV": -3.4, "upper_mark_eV": -1.0}, "F 2p": {"electrons_per_atom": 5.7, "centre_eV": -1.44, "lower_mark_eV": -3.0, "upper_mark_eV": -0.4}}, "shares_within_0.3_eV_of_the_valence_band_top_percent": {"F 2p": 82, "Cd 4d": 16, "Sc 3d": 1, "the rest": 1}, "shares_within_0.3_eV_of_the_conduction_band_bottom_percent": {"F 2p": 7, "Sc 3d": 2, "the rest": 91}, "shares_of_the_highest_filled_state_percent": {"F 2p": 80, "Cd 4d": 18, "the rest": 1}, "shares_of_the_lowest_empty_state_percent": {"F 2p": 6, "the rest": 94}}, "ground_state": {"method": "r²SCAN", "program": "our DFT code", "energy_above_hull_meV_per_atom": 21, "magnetic_order": "none"}, "notes_on_the_results": {"notes": ["The rest of the states lies in shells that aren't named, such as most elements' outer s, or in no orbital, as between the atoms. At the conduction-band bottom it is so large that the named shells are a poor description. Most metals' empty p shells aren't projected on, so their neighbours' counts and shares take in part of that weight."]}, "run_times": {"this_property": ["Our DFT code, r²SCAN single point with density of states (18 atoms, 108 k-points, 864-point k-mesh for the density of states): 17 s on 16 vCPUs (Intel Xeon)."]}}